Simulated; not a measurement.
{"formula": "Hf2ZrMn", "space_group": "Cmcm", "property": "magnetic ground state among collinear orders", "method": {"name": "r²SCAN", "program": "dft", "known_error": "On metals of V to Ni other than oxides and halides in our tests, it told rightly whether a magnet has a net moment or is an antiferromagnet in 82 of 96, made strong magnets' net moments 14% too large on average, and gave moments to 13 of 22 that have no magnetic order. Its competing phases and elements may have used any of our builds. Put on one zero, their energies agreed within 0.13 meV per atom in nine of ten, but about one magnetic run in fifty ended in another state."}, "notes": ["The moments are spins alone, and a site's is that within a sphere whose radius is about 0.4 of its atom's shortest bond.", "The values with spin–orbit coupling rest on a further run, with no atom moved and the spins started along c. All the others leave it out.", "Plain r²SCAN's moments in the antiferromagnetic metals that we tested were about right where the measured ones are large, but 1 to 2 μB too high where those are about 2 μB or less. Plain r²SCAN also gives moments, small or large, to many metals that have no magnetic order."], "caution": "Some of these results are doubtful; see the notes after them.", "structure": {"cell": {"a": 3.197, "b": 11.41, "c": 9.04}, "sites": [["Hf", "8f", 0, 0.1331, 0.0399], ["Zr", "4c", 0, 0.455, 0.25], ["Mn", "4c", 0, 0.743, 0.25]], "relaxed_in": "r²SCAN", "starting_structure": "a calculated one from the Alexandria database"}, "values": {"magnetic_order": "antiferromagnetic", "kind_of_order_is_decided_in_this_method": true, "net_moment_μB_per_formula_unit": 0.0, "site_moments_μB": {"Hf": [0.07, -0.07], "Zr": [0.13, -0.13], "Mn": [3.43, -3.43]}, "with_spin_orbit": {"sizes_of_spin_moments_μB": {"Mn": 3.43}}, "without_it_on_the_same_k_points": {"sizes_of_spin_moments_μB": {"Mn": 3.43}}, "list_of_orders": [{"order": "parallel spins", "energy_meV_per_magnetic_atom": 0}, {"order": "the ground state's order (spins opposed in none of the Mn–Mn pairs at 3.21 Å, all at 4.87 Å, none at 5.82 Å and all at 7.07 Å)", "energy_meV_per_magnetic_atom": 1.8}, {"order": "spins opposed in none of the Mn–Mn pairs at 3.21 Å, all at 4.87 Å, all at 5.82 Å and none at 7.07 Å", "energy_meV_per_magnetic_atom": 4.2}, {"order": "spins opposed in none of the Mn–Mn pairs at 3.21 Å, none at 4.87 Å, all at 5.82 Å and all at 7.07 Å", "energy_meV_per_magnetic_atom": 41}, {"order": "spins opposed in all of the Mn–Mn pairs at 3.21 Å, half at 4.87 Å, half at 5.82 Å and all at 7.07 Å", "energy_meV_per_magnetic_atom": 75}]}, "ground_state": {"method": "r²SCAN", "program": "dft", "energy_above_hull_meV_per_atom": 95}, "notes_on_the_results": {"notes": ["By their coarse meshes of k-points, the list's energies can be several meV off.", "Spins are parallel out to 3.20 Å, and opposed in all of the Mn–Mn pairs at 4.80 Å and in none at 5.92 Å. The spins form alternating (001) layers, 4.5 Å apart.", "This is the lowest state found from 26 collinear starts. The list's distances and energies, per Mn, are from rougher runs with fewer k-points, on one structure close to the final one. With the two compared states relaxed and with the full k-points, this state lies 21 meV per Mn below parallel spins. The list leaves out further states, from +47 up.", "This order ends lower than in the list, after a relaxation that strains the crystal by up to 1.9%."]}}